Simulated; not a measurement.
{"formula": "Mn2O3F", "space_group": "Cmcm", "property": "Bader charges", "method": {"name": "r²SCAN+U (U = 1.7 eV on Mn), with Bader's analysis of the density", "program": "our DFT code", "known_error": "In our tests on over 100 crystals, our DFT code's and VASP's mean charges of an element differed by 0.01 e in the median, and by about 0.3 e at most, in perchlorates, where our DFT code's match a calculation with all the electrons."}, "notes": ["Sites are numbered by element in the order of the structure's list, and are given only where an element's atoms differ by 0.05 e or more.", "A Bader charge is not an oxidation state: in a salt it's usually smaller, and in an alloy it also counts how the atoms share the space.", "Our own script averages the atoms' charges, and gives any maximum of the density on a bond between two like atoms of a non-metal or metalloid to those atoms.", "The remaining notes are on the crystal's structure and ground state.", "In our tests on oxides, the gap in r²SCAN with a U missed measured ones by 0.5 eV on average, and was about as often too wide as too narrow.", "r²SCAN+U can choose the wrong magnetic order, or give one to a crystal that really has none."], "caution": "The crystal's structure or ground state is in some doubt; see the notes after the results.", "structure": {"cell": {"a": 6.249, "b": 6.478, "c": 5.918}, "sites": [["Mn", "4a", 0, 0, 0], ["Mn", "4c", 0, 0.4762, 0.25], ["O", "4c", 0, 0.1882, 0.25], ["O", "8e", 0.3081, 0, 0], ["F", "4c", 0, 0.7751, 0.25]], "relaxed_in": "r²SCAN+U (U = 1.7 eV on Mn)", "starting_structure": "a calculated one from the Materials Project"}, "values": {"mean_charges_e": {"Mn": 1.99, "O": -1.08, "F": -0.75}, "charges_of_unlike_sites_e": {"Mn1": 1.92, "Mn2": 2.06}, "mean_basin_volumes_Å3": {"Mn": 7.2, "O": 11.6, "F": 10.7}}, "ground_state": {"method": "r²SCAN+U", "program": "our DFT code", "energy_above_hull_meV_per_atom": 41, "magnetic_order": "ferromagnetic"}, "notes_on_the_results": {"notes": ["The remaining notes are on the crystal's structure and ground state.", "Another structure of this formula, one from the Materials Project in space group Amm2, lies 8 meV per atom below the crystal.", "The gap depends on the magnetic order: on the k-points of the final runs in r²SCAN+U, an order with opposed spins at +12.4 meV per Mn has a gap about 0.4 eV wider than the given order's."]}, "run_times": {"this_property": ["Our DFT code, r²SCAN+U single point with Bader charges (12 atoms, 320 k-points, spin-polarised): 62 s on 4 vCPUs (AMD EPYC)."]}}